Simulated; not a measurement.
{"formula": "Ni5Pt", "space_group": "P-62m", "property": "band gap", "method": {"name": "HSE06, without phonons or spin–orbit coupling", "program": "dft", "known_error": "In our tests HSE06 closed several narrow gaps, of up to 0.3 eV, and an optical one of 0.75 eV. A zero can also be false where the real crystal has a lower symmetry."}, "notes": ["The remaining notes are on the crystal's structure and ground state.", "r²SCAN can give a metal moments that are too large, or that the real one lacks, and can choose the wrong order."], "caution": "The crystal's structure or ground state is in some doubt; see the notes after the results.", "values": {"band_gap_eV": 0.0}, "structure": {"cell": {"a": 4.369, "c": 4.164}, "sites": [["Ni", "2c", "1/3", "2/3", 0], ["Ni", "3g", 0.3444, 0, 0.5], ["Pt", "1a", 0, 0, 0]], "relaxed_in": "r²SCAN", "starting_structure": "a calculated one from the Alexandria database"}, "ground_state": {"method": "r²SCAN", "program": "dft", "energy_above_hull_meV_per_atom": 57, "band_gap_eV": 0.0, "band_gap_with_spin_orbit_eV": 0.0, "magnetic_order": "ferromagnetic"}, "notes_on_the_results": {"notes": ["Neither spin has a gap at the Fermi level in HSE06.", "The remaining notes are on the crystal's structure and ground state.", "Another structure of this formula, one from Alexandria in space group Cmmm, lies 49 meV per atom below the crystal."]}, "run_times": {"this_property": ["HSE06 single point with band energies (6 atoms, 252 k-points, bands at 14 k-points, spin-polarised): 71 s on 16 vCPUs (AMD EPYC).", "HSE06 single point (6 atoms, 252 k-points, spin-polarised): 27 s on 16 vCPUs (AMD EPYC).", "Together these used 26 vCPU-minutes."]}}